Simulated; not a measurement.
{"formula": "Tl2SrTe2", "space_group": "R-3m", "property": "refractive index and optical absorption", "method": {"name": "r²SCAN+rVV10 by independent particles, moved to HSE06's gap, without excitons, local fields, phonons or spin–orbit coupling", "program": "dft", "known_error": "In our tests on 54 crystals with direct gaps over 1.2 eV, it missed the refractive index measured below the gap by 3% on average, while Abbe numbers were about a quarter too high, and absorption near the edge was often only half the measured."}, "notes": ["If p, d or f levels of Tl and Te form a band edge, spin–orbit coupling mixes them, which can brighten a weak or forbidden transition, though not one that parity forbids.", "The onsets share the error of HSE06's gap. In our tests on 56 compounds of Tl, Pb or Bi, HSE06 without spin–orbit coupling missed the measured gap by 0.5 eV on average, and was usually too wide.", "The remaining notes are on the crystal's structure and ground state.", "The gap in r²SCAN+rVV10 is typically 20 to 30% too narrow, by our tests.", "With spin–orbit coupling a gap in r²SCAN+rVV10 is usually too narrow, so it needn't be nearer the real one than the gap without."], "caution": "Some of these results are doubtful; see the notes after them.", "structure": {"cell": {"a": 4.721, "c": 27.992}, "sites": [["Tl", "6c", 0, 0, 0.2033], ["Sr", "3a", 0, 0, 0], ["Te", "6c", 0, 0, 0.402]], "relaxed_in": "r²SCAN+rVV10", "starting_structure": "a calculated one from the Alexandria database"}, "values": {"refractive_index_at_long_wavelengths": 3.0, "electronic_permittivity": 9.0, "refractive_index_at_589_nm": 3.55, "refractive_index_at_589_nm_by_polarisation": {"across c": 3.6, "along c": 3.45}, "birefringence_at_long_wavelengths": 0.099, "birefringence_at_589_nm": 0.148, "abbe_number": null, "onset_of_direct_absorption_at_1_per_μm_eV": 2.39, "onset_above_band_gap_eV": 0.9, "onset_of_direct_absorption_at_10_per_μm_eV": 2.68, "direct_absorption_at_589_nm_per_μm": 0.15, "efficiency_of_an_ideal_solar_cell_0.5_μm_thick_by_direct_absorption_percent": 9.8}, "ground_state": {"method": "r²SCAN+rVV10", "program": "dft", "energy_above_hull_meV_per_atom": 27, "magnetic_order": "none"}, "notes_on_the_results": {"notes": ["Every transition is moved up by 0.18 eV, which makes the least direct gap 1.97 eV, as in HSE06. The band gap in HSE06 is 1.49 eV, and without phonons nothing is absorbed between the two.", "The transition across r²SCAN+rVV10's least direct gap, at Γ, is weak: its Kane energy 2|p|²/m is 0.31 eV, as a mean over polarisations (0.00 across c and 0.92 along c). The first transition at that point whose mean Kane energy is 1 eV or more lies 0.62 eV higher.", "Direct absorption that is under 1 per μm, but can still matter in a thick piece, begins at the least direct gap of 1.97 eV.", "The polarisations' onsets lie close together: their spread, from where one reaches 1 per μm to where all do, is 0.07 eV.", "Up to 9 eV, the mean ε₂, smoothed by 0.1 eV, has peaks of 27 at 3.7 eV and 3.3 at 7.4 eV.", "Light of 589 nm lies above the direct gap, so the index there is the real part of a complex one, which we haven't tested and which can change fast with the wavelength. The mean index rises by 0.7341 from 656 to 486 nm, for an Abbe number of 3.5, which doesn't count, since the crystal absorbs at or near those wavelengths.", "Sunlight (AM1.5G) offers 29.4 mA/cm² above the band gap of 1.49 eV, of which a film 500 nm thick on a mirror, with no reflection at its front, absorbs 9.2 by direct transitions. With only the radiative loss of a perfect absorber with that gap, a film's efficiency would be 9.8%. With so indirect a gap a real film also absorbs with a phonon's help, as silicon does, and could be far more efficient.", "Spin–orbit coupling, which is left out, narrows the least direct gap by 0.56 eV, and may move the onsets by as much. The absorption at 589 nm could then be much stronger. A solar cell's efficiency could be far from this one."]}, "run_times": {"this_property": ["HSE06 single point with band energies (5 atoms, 100 k-points, bands at 4 k-points): 17 s on 16 vCPUs (AMD EPYC).", "r²SCAN+rVV10 single point with independent-particle optics (5 atoms, 100 k-points, 71 bands, k·p interpolation between the k-points): 23 s on 4 vCPUs (AMD EPYC).", "r²SCAN+rVV10 single point with independent-particle optics (5 atoms, 100 k-points, 1 k-point for the optics, 16 empty bands): 13 s on 4 vCPUs (AMD EPYC).", "Together these used 6.9 vCPU-minutes."]}}